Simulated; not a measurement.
{"formula": "MgGeN2", "space_group": "Pna2_1", "property": "point defect", "of": {"defect": "Tb on Mg's site"}, "method": {"name": "HSE06 supercell at one k-point, with the atoms held where r²SCAN left them after a search in PBEsol, and corrected for its size, with the 4f electrons of Tb held in the core, as many as Tb³⁺ has", "program": "VASP 6.6.1, with our DFT code for the band gap and the permittivities, and pydefect 0.10.1 for the correction", "known_error": "This sort of defect wasn't checked systematically, but donors' levels deeper than 0.1 eV were 0.3 eV from measured ones on average, and anion vacancies' 0.5 eV; any level at which the 4f shell of Tb gains or loses an electron is missing, and so is any charge that needs one."}, "notes": ["Charges from +1 to −1 were calculated, in a supercell of 64 atoms whose images lie 10.0 Å apart. There, at one mean-value k-point, away from Γ, VASP relaxed nine defect structures with PBEsol, and then, with r²SCAN, the best at each charge that the defect held. A relaxation stops, often at its first step in the second functional, once it is predicted to gain under 4 meV more in the first or 8 meV in the second, and that gain is counted. One that runs out of steps may have up to 50 meV left. The size correction (after Kumagai and Oba) uses a static permittivity of 8.0 to 9.4 by axis.", "The 4f electrons of Tb are held in the core, so any band edge, level or trapping that they would bring is left out.", "A DX centre isn't ruled out, since the search has missed that deep state of charge −1 in other such donors. Only the nearest neighbours are listed, so longer bonds may be left out.", "The remaining notes are on the crystal's structure and ground state.", "The gap in r²SCAN is typically 20 to 30% too narrow, by our tests."], "caution": "Some of these results are doubtful; see the notes after them.", "values": {"host_band_gap_eV": 4.14, "stable_charges": [1, 0], "transition_levels": [{"charges": "+1/0", "above_valence_band_eV": 4.09, "below_conduction_band_eV": 0.05, "kind": "shallow donor"}]}, "structure": {"cell": {"a": 5.497, "b": 6.606, "c": 5.171}, "sites": [["Mg", "4a", 0.0849, 0.1234, 0], ["Ge", "4a", 0.0736, 0.6258, 0.0078], ["N", "4a", 0.0598, 0.6066, 0.3673], ["N", "4a", 0.1006, 0.1439, 0.406]], "relaxed_in": "r²SCAN", "starting_structure": "a calculated one from the Materials Project"}, "ground_state": {"method": "r²SCAN", "program": "our DFT code", "energy_above_hull_meV_per_atom": 0, "magnetic_order": "none"}, "notes_on_the_results": {"notes": ["VASP then ran HSE06 on two of the defect's structures and on the perfect cell, with the atoms held. Those are the states that were stable in r²SCAN or might become so, and the hybrid hasn't tested any other charge. The valence-band top is the perfect cell's highest level, moved by r²SCAN's step from its k-point to the true top, and the gap of 4.1 eV is HSE06's by our DFT code.", "As the Fermi level rises through the gap, the defect's charge goes from +1 to 0. (+1/0) is shallow: no deeper state of its electron was found, and a hydrogen-like model with a calculated band mass of 0.26 free-electron masses binds it by roughly 0.048 eV. No negative state was found to be stable in the gap.", "Counting from the valence-band top, the study from r²SCAN's energies, in the same gap, has (+1/0) shallow, about 0.048 eV from the conduction-band bottom by a hydrogen-like model.", "At a charge of +1, it has 4 N at 2.20 to 2.26 Å, where Mg had 4 N at 2.07 to 2.11 Å.", "In HSE06 some of the charge is in a band at a charge of 0, so that state is left out.", "These further numbers aren't settled. A state at a charge of 0 isn't counted, since some of the charge is in a band. If it is counted, then by HSE06's own states, at +1 and 0, (+1/0) lies 0.61 eV inside the conduction band. The energy of so spread an electron depends on the cell. At its one k-point, the perfect crystal's lowest empty level lies 1.07 eV above the conduction-band bottom, and the electron gains up to 0.17 eV by exchange with itself.", "A shallow level's depth isn't the hybrid's own, since the model takes its mass and permittivity from the study in r²SCAN. HSE06 often makes so wide a gap too narrow, by a few tenths of an eV or, in the widest, by over 2 eV, so levels may lie further from one edge or both than is given, and one just inside the true gap may be missed.", "The remaining notes are on the crystal's structure and ground state.", "An estimate puts this formula's other structure higher. It rests on a stored DFT result in our DFT code's r²SCAN+rVV10, shifted by a fit to the scale of our DFT code's r²SCAN. Only the shift depends on a structure that a learned potential relaxed."]}, "run_times": {"this_property": ["Our DFT code, r²SCAN single point (16 atoms, 54 k-points): 16 s on 4 vCPUs (AMD EPYC).", "Our DFT code, HSE06 single point with band energies (16 atoms, 36 k-points, bands at 1 k-point): 32 s on 16 vCPUs (Intel Xeon).", "Our DFT code, r²SCAN single point with band energies (16 atoms, 108 k-points, bands at 4 k-points): 24 s on 4 vCPUs (AMD EPYC).", "Our DFT code, r²SCAN DFPT Γ-point phonons, permittivity and Born charges with their ground state (16 atoms, 54 k-points, 54-point k-mesh for the density and further k-points of its own for the field's response): 37 s on 16 vCPUs (AMD EPYC).", "pydefect, finite-size charge corrections, 17 runs: 2 to 4 s each on 4 vCPUs, summing to 41 s.", "Its runs, timed or not, include those on the perfect crystal, and the semilocal search for the defect's structures."]}}